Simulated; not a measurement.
{"formula": "Lu2Co7", "space_group": "R-3m", "property": "magnetocrystalline anisotropy and orbital moments", "method": {"name": "r²SCAN with spin–orbit coupling, by second variation with a local stand-in for r²SCAN's exchange–correlation kernel in the spins' response", "program": "dft", "known_error": "On 20 ferromagnetic metals in our tests, given their measured structures and orders, it had the measured easy direction for 15 and the anisotropy constant within a factor of two for 10, but another order can reverse its sign."}, "notes": ["Orbital moments are means over a site's atoms, within atomic spheres, in second variation, and positive where parallel to the atom's spin.", "The anisotropy field is 2K/M, the magnetic hardness is √(K/μ₀M²), and the bound on the energy product is for a coercivity as large as that field.", "The finest k-mesh has 5,400 points, with 140 empty bands and a smearing of 0.1 eV.", "The anisotropy is for 0 K, and includes the dipolar energy. We haven't tested the orbital moments against measurements.", "An element's sites are numbered as they come in the structure.", "The remaining notes are on the crystal's structure and ground state.", "r²SCAN puts the magnetic metals Cr, Fe and Co too low in energy beside many of their compounds, so one that has been made can seem unstable, most of all where that element is among its competing phases.", "r²SCAN can give a metal moments that are too large, or that the real one lacks, and can choose the wrong order."], "caution": "Some of these results are doubtful; see the notes after them.", "values": {"anisotropy_constant_MJ_per_m3": 5.76, "anisotropy_energy_meV_per_magnetic_atom": 0.64, "easy_axis": "c", "direction_is_clear_of_the_k_point_error": true, "anisotropy_field_T": 15, "magnetic_hardness_parameter": 2.73, "bound_on_the_energy_product_kJ_per_m3": 192, "spin_magnetisation_T": 0.98, "orbital_moments_μB": {"spins along c": {"Lu1": -0.018, "Lu2": -0.027, "Co1": 0.111, "Co2": 0.151, "Co3": 0.159, "Co4": 0.109, "Co5": 0.102}, "spins along a": {"Lu1": -0.014, "Lu2": -0.017, "Co1": 0.087, "Co2": 0.084, "Co3": 0.08, "Co4": 0.086, "Co5": 0.092}}}, "structure": {"cell": {"a": 4.921, "c": 35.57}, "sites": [["Lu", "6c", 0, 0, 0.3504], ["Lu", "6c", 0, 0, 0.4473], ["Co", "3a", 0, 0, 0], ["Co", "6c", 0, 0, 0.1126], ["Co", "6c", 0, 0, 0.2224], ["Co", "9d", 0.5, 0, 0.5], ["Co", "18h", 0.1683, 0.8317, 0.7238]], "relaxed_in": "r²SCAN", "starting_structure": "a calculated one from the Materials Project"}, "ground_state": {"method": "r²SCAN", "program": "dft", "energy_above_hull_meV_per_atom": 22, "magnetic_order": "ferromagnetic"}, "notes_on_the_results": {"notes": ["Spin–orbit coupling is added to the collinear state by second variation. In r²SCAN the spin moments within atomic spheres are Lu1 −0.25, Lu2 −0.21, Co1 1.66, Co2 1.86, Co3 1.85, Co4 1.86, Co5 1.72 μB.", "The easy axis is c. Spins at right angles to it, along a, cost 0.64 meV per magnetic atom more, so K = 5.76 MJ/m³, to within about 0.44 from the k-points and their smearing.", "In meV per magnetic atom, the energy along a less that along c is made of +0.62 from spin–orbit coupling in second variation and +0.01 from the dipolar fields of every atom's moment (without a sample's shape). Half the change in each element's spin–orbit energy is Lu +0.10, Co +0.51. That splits what two elements cause together equally between them, and would add up to the first part if second order were exact.", "The DFT code's own check of how the spins respond is poor here, so second variation may be far off a self-consistent result."]}, "run_times": {"this_property": ["r²SCAN single point with force-theorem magnetic anisotropy, 2 runs (18 atoms, 200 k-points, spin-polarised): 1.8 min and 5.3 min (1,600-point k-mesh for the non-self-consistent bands) on 16 vCPUs (AMD EPYC).", "r²SCAN single point with force-theorem magnetic anisotropy (18 atoms, 200 k-points, 5,400-point k-mesh for the non-self-consistent bands, spin-polarised): 8.2 min on 32 vCPUs (AMD EPYC).", "pymatgen, Ewald sums of magnetic dipoles: 1 s on 4 vCPUs (Intel Xeon).", "Together these used 6.3 vCPU-hours."]}}